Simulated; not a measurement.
{"series": "A molecule breaks one of a surface atom's bonds (the etchant: HF; the proton's relay: none; the surface: β-Si₃N₄(0001) with 6.0 NH₂ and 6.0 NH per nm²; the site: 1; the atom's end groups: F; the atom's bonds to the solid: 3; the kind of bond: one to the solid)", "what_changes": "the bond", "about": "These values are gathered from the members' own records, and the series may have further members that aren't given here. A pair of members is compared in the methods that have both. The methods disagree on it if two put it in opposite orders, each by more than any stated margin, and it's otherwise too close to tell if one is within that margin. Signs are counted likewise. A percentage is null where the mean size is within the margin. Agreement between methods doesn't show that they're right.", "quantities": [{"quantity": "the barrier from the lowest earlier minimum on the surface to the saddle, in eV", "methods_and_checks": ["Plane-wave PAW DFT on slabs in the DFT code, with no zero-point terms. A learned potential proposed the structures, r²SCAN+rVV10 converged them, and any other method is a single point on those. Where 17 saddles from the same search were set against experiments, mostly for small molecules on silicon and metals, r²SCAN+rVV10's energy from the gas was off by 0.38 eV on average (70% of their mean size), and too low in 16. Against seven measured activation energies of eliminations from silanes, halodisilanes and germanes in the gas, r²SCAN+rVV10 with zero-point terms was off by 0.18 eV on average (8%), and missed our mark on the changes between like reactions (0.28 eV off, or about 100% of their mean size). On those molecules ωB97M-V (7%) and CCSD(T) (5%) met our marks. The highest step of one atom's removal didn't predict the measured activation energies of eight whole etches of Si and SiO₂, and missed our mark. Three of those, all by halogens or their atoms, had a stage for which no path to a stable product was found, and the other five were off by 0.8 eV on average (about 80%). RPBE has no dispersion term, so can put a state that dispersion binds, as it does a large adsorbed molecule, far too high. The methods' agreement is therefore also counted without it. A value “on a cluster” is a hybrid's on the slab, corrected to the named method on a cluster that is cut from it, and so isn't independent of that hybrid's."], "members": [{"member": "to *N (a back bond)", "note": "Its own record lists a doubt.", "r²SCAN+rVV10": 1.31, "CCSD(T) on a cluster": 1.34, "HSE06-D3(BJ)": 1.41, "rev-vdW-DF2": 1.32, "RPBE": 1.44, "ωB97M-V": 1.26}, {"member": "to *NH (a back bond)", "note": "Its own record lists a doubt. The bond may stay as a dative one, so this is an addition across it.", "r²SCAN+rVV10": 1.38, "CCSD(T) on a cluster": 1.46, "HSE06-D3(BJ)": 1.46, "rev-vdW-DF2": 1.38, "RPBE": 1.59, "ωB97M-V": 1.36}], "agreement": {"margin": 0.03, "all methods but CCSD(T) on a cluster and RPBE": {"on_each_member's_sign": {"agree": 2, "disagree": 0}, "on_each_pair's_order": {"agree": 1, "disagree": 0}}, "all methods": {"on_each_member's_sign": {"agree": 2, "disagree": 0}, "on_each_pair's_order": {"agree": 1, "disagree": 0}}, "HSE06-D3(BJ) against r²SCAN+rVV10": {"on_each_member's_sign": {"agree": 2, "disagree": 0}, "on_each_pair's_order": {"agree": 1, "disagree": 0}, "mean_difference": 0.09, "mean_absolute_difference_as_percent_of_the_mean_size": 6.7, "mean_absolute_difference_in_changes_between_members_as_percent_of_their_mean_size": 28.6}, "rev-vdW-DF2 against r²SCAN+rVV10": {"on_each_member's_sign": {"agree": 2, "disagree": 0}, "on_each_pair's_order": {"agree": 1, "disagree": 0}, "mean_difference": 0.005, "mean_absolute_difference_as_percent_of_the_mean_size": 0.4, "mean_absolute_difference_in_changes_between_members_as_percent_of_their_mean_size": 14.3}, "ωB97M-V against r²SCAN+rVV10": {"on_each_member's_sign": {"agree": 2, "disagree": 0}, "on_each_pair's_order": {"agree": 1, "disagree": 0}, "mean_difference": -0.035, "mean_absolute_difference_as_percent_of_the_mean_size": 2.6, "mean_absolute_difference_in_changes_between_members_as_percent_of_their_mean_size": 42.9}, "CCSD(T) on a cluster against r²SCAN+rVV10": {"on_each_member's_sign": {"agree": 2, "disagree": 0}, "on_each_pair's_order": {"agree": 1, "disagree": 0}, "mean_difference": 0.055, "mean_absolute_difference_as_percent_of_the_mean_size": 4.1, "mean_absolute_difference_in_changes_between_members_as_percent_of_their_mean_size": 71.4}, "RPBE against r²SCAN+rVV10": {"on_each_member's_sign": {"agree": 2, "disagree": 0}, "on_each_pair's_order": {"agree": 1, "disagree": 0}, "mean_difference": 0.17, "mean_absolute_difference_as_percent_of_the_mean_size": 12.6, "mean_absolute_difference_in_changes_between_members_as_percent_of_their_mean_size": 114.3}}}, {"quantity": "the largest rise on the whole way from the reactants to the products, any desorption included, in eV", "methods_and_checks": ["Plane-wave PAW DFT on slabs in the DFT code, with no zero-point terms. A learned potential proposed the structures, r²SCAN+rVV10 converged them, and any other method is a single point on those. Where 17 saddles from the same search were set against experiments, mostly for small molecules on silicon and metals, r²SCAN+rVV10's energy from the gas was off by 0.38 eV on average (70% of their mean size), and too low in 16. Against seven measured activation energies of eliminations from silanes, halodisilanes and germanes in the gas, r²SCAN+rVV10 with zero-point terms was off by 0.18 eV on average (8%), and missed our mark on the changes between like reactions (0.28 eV off, or about 100% of their mean size). On those molecules ωB97M-V (7%) and CCSD(T) (5%) met our marks. The highest step of one atom's removal didn't predict the measured activation energies of eight whole etches of Si and SiO₂, and missed our mark. Three of those, all by halogens or their atoms, had a stage for which no path to a stable product was found, and the other five were off by 0.8 eV on average (about 80%). RPBE has no dispersion term, so can put a state that dispersion binds, as it does a large adsorbed molecule, far too high. The methods' agreement is therefore also counted without it. A value “on a cluster” is a hybrid's on the slab, corrected to the named method on a cluster that is cut from it, and so isn't independent of that hybrid's."], "members": [{"member": "to *N (a back bond)", "note": "Its own record lists a doubt.", "r²SCAN+rVV10": 1.31, "CCSD(T) on a cluster": 1.34, "HSE06-D3(BJ)": 1.41, "rev-vdW-DF2": 1.32, "RPBE": 1.44, "ωB97M-V": 1.26}, {"member": "to *NH (a back bond)", "note": "Its own record lists a doubt. The bond may stay as a dative one, so this is an addition across it.", "r²SCAN+rVV10": 1.38, "CCSD(T) on a cluster": 1.46, "HSE06-D3(BJ)": 1.46, "rev-vdW-DF2": 1.38, "RPBE": 1.59, "ωB97M-V": 1.36}], "agreement": {"margin": 0.03, "all methods but CCSD(T) on a cluster and RPBE": {"on_each_member's_sign": {"agree": 2, "disagree": 0}, "on_each_pair's_order": {"agree": 1, "disagree": 0}}, "all methods": {"on_each_member's_sign": {"agree": 2, "disagree": 0}, "on_each_pair's_order": {"agree": 1, "disagree": 0}}, "HSE06-D3(BJ) against r²SCAN+rVV10": {"on_each_member's_sign": {"agree": 2, "disagree": 0}, "on_each_pair's_order": {"agree": 1, "disagree": 0}, "mean_difference": 0.09, "mean_absolute_difference_as_percent_of_the_mean_size": 6.7, "mean_absolute_difference_in_changes_between_members_as_percent_of_their_mean_size": 28.6}, "rev-vdW-DF2 against r²SCAN+rVV10": {"on_each_member's_sign": {"agree": 2, "disagree": 0}, "on_each_pair's_order": {"agree": 1, "disagree": 0}, "mean_difference": 0.005, "mean_absolute_difference_as_percent_of_the_mean_size": 0.4, "mean_absolute_difference_in_changes_between_members_as_percent_of_their_mean_size": 14.3}, "ωB97M-V against r²SCAN+rVV10": {"on_each_member's_sign": {"agree": 2, "disagree": 0}, "on_each_pair's_order": {"agree": 1, "disagree": 0}, "mean_difference": -0.035, "mean_absolute_difference_as_percent_of_the_mean_size": 2.6, "mean_absolute_difference_in_changes_between_members_as_percent_of_their_mean_size": 42.9}, "CCSD(T) on a cluster against r²SCAN+rVV10": {"on_each_member's_sign": {"agree": 2, "disagree": 0}, "on_each_pair's_order": {"agree": 1, "disagree": 0}, "mean_difference": 0.055, "mean_absolute_difference_as_percent_of_the_mean_size": 4.1, "mean_absolute_difference_in_changes_between_members_as_percent_of_their_mean_size": 71.4}, "RPBE against r²SCAN+rVV10": {"on_each_member's_sign": {"agree": 2, "disagree": 0}, "on_each_pair's_order": {"agree": 1, "disagree": 0}, "mean_difference": 0.17, "mean_absolute_difference_as_percent_of_the_mean_size": 12.6, "mean_absolute_difference_in_changes_between_members_as_percent_of_their_mean_size": 114.3}}}, {"quantity": "the saddle's energy from the gas, in eV", "methods_and_checks": ["Plane-wave PAW DFT on slabs in the DFT code, with no zero-point terms. A learned potential proposed the structures, r²SCAN+rVV10 converged them, and any other method is a single point on those. Where 17 saddles from the same search were set against experiments, mostly for small molecules on silicon and metals, r²SCAN+rVV10's energy from the gas was off by 0.38 eV on average (70% of their mean size), and too low in 16. Against seven measured activation energies of eliminations from silanes, halodisilanes and germanes in the gas, r²SCAN+rVV10 with zero-point terms was off by 0.18 eV on average (8%), and missed our mark on the changes between like reactions (0.28 eV off, or about 100% of their mean size). On those molecules ωB97M-V (7%) and CCSD(T) (5%) met our marks. The highest step of one atom's removal didn't predict the measured activation energies of eight whole etches of Si and SiO₂, and missed our mark. Three of those, all by halogens or their atoms, had a stage for which no path to a stable product was found, and the other five were off by 0.8 eV on average (about 80%). RPBE has no dispersion term, so can put a state that dispersion binds, as it does a large adsorbed molecule, far too high. The methods' agreement is therefore also counted without it. A value “on a cluster” is a hybrid's on the slab, corrected to the named method on a cluster that is cut from it, and so isn't independent of that hybrid's."], "members": [{"member": "to *N (a back bond)", "note": "Its own record lists a doubt.", "r²SCAN+rVV10": 0.5, "CCSD(T) on a cluster": 0.71, "HSE06-D3(BJ)": 0.69, "rev-vdW-DF2": 0.58, "RPBE": 1.05, "ωB97M-V": 0.6}, {"member": "to *NH (a back bond)", "note": "Its own record lists a doubt. The bond may stay as a dative one, so this is an addition across it.", "r²SCAN+rVV10": 0.56, "CCSD(T) on a cluster": 0.82, "HSE06-D3(BJ)": 0.75, "rev-vdW-DF2": 0.64, "RPBE": 1.2, "ωB97M-V": 0.69}], "agreement": {"margin": 0.03, "all methods but CCSD(T) on a cluster and RPBE": {"on_each_member's_sign": {"agree": 2, "disagree": 0}, "on_each_pair's_order": {"agree": 1, "disagree": 0}}, "all methods": {"on_each_member's_sign": {"agree": 2, "disagree": 0}, "on_each_pair's_order": {"agree": 1, "disagree": 0}}, "HSE06-D3(BJ) against r²SCAN+rVV10": {"on_each_member's_sign": {"agree": 2, "disagree": 0}, "on_each_pair's_order": {"agree": 1, "disagree": 0}, "mean_difference": 0.19, "mean_absolute_difference_as_percent_of_the_mean_size": 35.8, "mean_absolute_difference_in_changes_between_members_as_percent_of_their_mean_size": 0.0}, "rev-vdW-DF2 against r²SCAN+rVV10": {"on_each_member's_sign": {"agree": 2, "disagree": 0}, "on_each_pair's_order": {"agree": 1, "disagree": 0}, "mean_difference": 0.08, "mean_absolute_difference_as_percent_of_the_mean_size": 15.1, "mean_absolute_difference_in_changes_between_members_as_percent_of_their_mean_size": 0.0}, "ωB97M-V against r²SCAN+rVV10": {"on_each_member's_sign": {"agree": 2, "disagree": 0}, "on_each_pair's_order": {"agree": 1, "disagree": 0}, "mean_difference": 0.115, "mean_absolute_difference_as_percent_of_the_mean_size": 21.7, "mean_absolute_difference_in_changes_between_members_as_percent_of_their_mean_size": 50.0}, "CCSD(T) on a cluster against r²SCAN+rVV10": {"on_each_member's_sign": {"agree": 2, "disagree": 0}, "on_each_pair's_order": {"agree": 1, "disagree": 0}, "mean_difference": 0.235, "mean_absolute_difference_as_percent_of_the_mean_size": 44.3, "mean_absolute_difference_in_changes_between_members_as_percent_of_their_mean_size": 83.3}, "RPBE against r²SCAN+rVV10": {"on_each_member's_sign": {"agree": 2, "disagree": 0}, "on_each_pair's_order": {"agree": 1, "disagree": 0}, "mean_difference": 0.595, "mean_absolute_difference_as_percent_of_the_mean_size": 112.3, "mean_absolute_difference_in_changes_between_members_as_percent_of_their_mean_size": 150.0}}}, {"quantity": "the adsorption energy, in eV", "methods_and_checks": ["Plane-wave PAW DFT on slabs in the DFT code, with no zero-point terms. A learned potential proposed the structures, r²SCAN+rVV10 converged them, and any other method is a single point on those. Where 17 saddles from the same search were set against experiments, mostly for small molecules on silicon and metals, r²SCAN+rVV10's energy from the gas was off by 0.38 eV on average (70% of their mean size), and too low in 16. Against seven measured activation energies of eliminations from silanes, halodisilanes and germanes in the gas, r²SCAN+rVV10 with zero-point terms was off by 0.18 eV on average (8%), and missed our mark on the changes between like reactions (0.28 eV off, or about 100% of their mean size). On those molecules ωB97M-V (7%) and CCSD(T) (5%) met our marks. The highest step of one atom's removal didn't predict the measured activation energies of eight whole etches of Si and SiO₂, and missed our mark. Three of those, all by halogens or their atoms, had a stage for which no path to a stable product was found, and the other five were off by 0.8 eV on average (about 80%). RPBE has no dispersion term, so can put a state that dispersion binds, as it does a large adsorbed molecule, far too high. The methods' agreement is therefore also counted without it. A value “on a cluster” is a hybrid's on the slab, corrected to the named method on a cluster that is cut from it, and so isn't independent of that hybrid's."], "members": [{"member": "to *N (a back bond)", "note": "Its own record lists a doubt.", "r²SCAN+rVV10": -0.82, "CCSD(T) on a cluster": -0.64, "HSE06-D3(BJ)": -0.71, "rev-vdW-DF2": -0.74, "RPBE": -0.4, "ωB97M-V": -0.66}, {"member": "to *NH (a back bond)", "note": "Its own record lists a doubt. The bond may stay as a dative one, so this is an addition across it.", "r²SCAN+rVV10": -0.82, "CCSD(T) on a cluster": -0.64, "HSE06-D3(BJ)": -0.71, "rev-vdW-DF2": -0.74, "RPBE": -0.4, "ωB97M-V": -0.66}], "agreement": {"margin": 0.03, "all methods but CCSD(T) on a cluster and RPBE": {"on_each_member's_sign": {"agree": 2, "disagree": 0}, "on_each_pair's_order": {"agree": 0, "disagree": 0, "too_close_to_tell": 1}}, "all methods": {"on_each_member's_sign": {"agree": 2, "disagree": 0}, "on_each_pair's_order": {"agree": 0, "disagree": 0, "too_close_to_tell": 1}}, "HSE06-D3(BJ) against r²SCAN+rVV10": {"on_each_member's_sign": {"agree": 2, "disagree": 0}, "on_each_pair's_order": {"agree": 0, "disagree": 0, "too_close_to_tell": 1}, "mean_difference": 0.11, "mean_absolute_difference_as_percent_of_the_mean_size": 13.4, "mean_absolute_difference_in_changes_between_members_as_percent_of_their_mean_size": null}, "rev-vdW-DF2 against r²SCAN+rVV10": {"on_each_member's_sign": {"agree": 2, "disagree": 0}, "on_each_pair's_order": {"agree": 0, "disagree": 0, "too_close_to_tell": 1}, "mean_difference": 0.08, "mean_absolute_difference_as_percent_of_the_mean_size": 9.8, "mean_absolute_difference_in_changes_between_members_as_percent_of_their_mean_size": null}, "ωB97M-V against r²SCAN+rVV10": {"on_each_member's_sign": {"agree": 2, "disagree": 0}, "on_each_pair's_order": {"agree": 0, "disagree": 0, "too_close_to_tell": 1}, "mean_difference": 0.16, "mean_absolute_difference_as_percent_of_the_mean_size": 19.5, "mean_absolute_difference_in_changes_between_members_as_percent_of_their_mean_size": null}, "CCSD(T) on a cluster against r²SCAN+rVV10": {"on_each_member's_sign": {"agree": 2, "disagree": 0}, "on_each_pair's_order": {"agree": 0, "disagree": 0, "too_close_to_tell": 1}, "mean_difference": 0.18, "mean_absolute_difference_as_percent_of_the_mean_size": 22.0, "mean_absolute_difference_in_changes_between_members_as_percent_of_their_mean_size": null}, "RPBE against r²SCAN+rVV10": {"on_each_member's_sign": {"agree": 2, "disagree": 0}, "on_each_pair's_order": {"agree": 0, "disagree": 0, "too_close_to_tell": 1}, "mean_difference": 0.42, "mean_absolute_difference_as_percent_of_the_mean_size": 51.2, "mean_absolute_difference_in_changes_between_members_as_percent_of_their_mean_size": null}}}, {"quantity": "the reaction energy, in eV", "methods_and_checks": ["Plane-wave PAW DFT on slabs in the DFT code, with no zero-point terms. A learned potential proposed the structures, r²SCAN+rVV10 converged them, and any other method is a single point on those. Where 17 saddles from the same search were set against experiments, mostly for small molecules on silicon and metals, r²SCAN+rVV10's energy from the gas was off by 0.38 eV on average (70% of their mean size), and too low in 16. Against seven measured activation energies of eliminations from silanes, halodisilanes and germanes in the gas, r²SCAN+rVV10 with zero-point terms was off by 0.18 eV on average (8%), and missed our mark on the changes between like reactions (0.28 eV off, or about 100% of their mean size). On those molecules ωB97M-V (7%) and CCSD(T) (5%) met our marks. The highest step of one atom's removal didn't predict the measured activation energies of eight whole etches of Si and SiO₂, and missed our mark. Three of those, all by halogens or their atoms, had a stage for which no path to a stable product was found, and the other five were off by 0.8 eV on average (about 80%). RPBE has no dispersion term, so can put a state that dispersion binds, as it does a large adsorbed molecule, far too high. The methods' agreement is therefore also counted without it. A value “on a cluster” is a hybrid's on the slab, corrected to the named method on a cluster that is cut from it, and so isn't independent of that hybrid's."], "members": [{"member": "to *N (a back bond)", "note": "Its own record lists a doubt. It's to the lowest product found, which is at another bond or site than the path. The path's own is +0.01 eV in r²SCAN+rVV10. ", "r²SCAN+rVV10": -0.34, "CCSD(T) on a cluster": -0.2, "HSE06-D3(BJ)": -0.13, "rev-vdW-DF2": -0.18, "RPBE": 0.13, "ωB97M-V": -0.24}, {"member": "to *NH (a back bond)", "note": "Its own record lists a doubt. The bond may stay as a dative one, so this is an addition across it. It's to the lowest product found. The path's own is +0.11 eV in r²SCAN+rVV10.", "r²SCAN+rVV10": 0.05, "CCSD(T) on a cluster": 0.27, "HSE06-D3(BJ)": 0.2, "rev-vdW-DF2": 0.16, "RPBE": 0.65, "ωB97M-V": 0.21}], "agreement": {"margin": 0.03, "all methods but CCSD(T) on a cluster and RPBE": {"on_each_member's_sign": {"agree": 2, "disagree": 0}, "on_each_pair's_order": {"agree": 1, "disagree": 0}}, "all methods": {"on_each_member's_sign": {"agree": 1, "disagree": 1}, "on_each_pair's_order": {"agree": 1, "disagree": 0}}, "HSE06-D3(BJ) against r²SCAN+rVV10": {"on_each_member's_sign": {"agree": 2, "disagree": 0}, "on_each_pair's_order": {"agree": 1, "disagree": 0}, "mean_difference": 0.18, "mean_absolute_difference_as_percent_of_the_mean_size": 92.3, "mean_absolute_difference_in_changes_between_members_as_percent_of_their_mean_size": 15.4}, "rev-vdW-DF2 against r²SCAN+rVV10": {"on_each_member's_sign": {"agree": 2, "disagree": 0}, "on_each_pair's_order": {"agree": 1, "disagree": 0}, "mean_difference": 0.135, "mean_absolute_difference_as_percent_of_the_mean_size": 69.2, "mean_absolute_difference_in_changes_between_members_as_percent_of_their_mean_size": 12.8}, "ωB97M-V against r²SCAN+rVV10": {"on_each_member's_sign": {"agree": 2, "disagree": 0}, "on_each_pair's_order": {"agree": 1, "disagree": 0}, "mean_difference": 0.13, "mean_absolute_difference_as_percent_of_the_mean_size": 66.7, "mean_absolute_difference_in_changes_between_members_as_percent_of_their_mean_size": 15.4}, "CCSD(T) on a cluster against r²SCAN+rVV10": {"on_each_member's_sign": {"agree": 2, "disagree": 0}, "on_each_pair's_order": {"agree": 1, "disagree": 0}, "mean_difference": 0.18, "mean_absolute_difference_as_percent_of_the_mean_size": 92.3, "mean_absolute_difference_in_changes_between_members_as_percent_of_their_mean_size": 20.5}, "RPBE against r²SCAN+rVV10": {"on_each_member's_sign": {"agree": 1, "disagree": 1}, "on_each_pair's_order": {"agree": 1, "disagree": 0}, "mean_difference": 0.535, "mean_absolute_difference_as_percent_of_the_mean_size": 274.4, "mean_absolute_difference_in_changes_between_members_as_percent_of_their_mean_size": 33.3}}}]}